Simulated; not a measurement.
{"formula": "Zr3Ti2Ga3", "space_group": "P6_3/mcm", "property": "dilute substitutional solute", "of": {"solute": "Si"}, "method": {"name": "r²SCAN supercell, relaxed in a fixed cell and corrected for its strain", "program": "dft", "known_error": "In pure non-magnetic metals, plain r²SCAN missed 22 measured heats of solution by 0.13 eV on average and up to 0.5, 32 changes of volume by 0.6 Å³ and up to 3.8, with transition metals' the worst, and 18 bindings with a vacancy by 0.07 eV and up to 0.2, and all three heats at saturation were 0.3 to 0.7 eV too high; no compound was checked; no magnet was checked in this functional."}, "notes": ["One atom of Si took the place of one of Ga or Ti or Zr in a ferromagnetic supercell of 48 atoms that repeats every 9.6 Å, and the atoms were relaxed in the fixed cell. Each of three unlike sites was calculated.", "The remaining notes are on the crystal's structure and ground state.", "r²SCAN can give a metal moments that are too large, or that the real one lacks, and can choose the wrong order."], "caution": "The crystal's structure or ground state is in some doubt; see the notes after the results.", "structure": {"cell": {"a": 7.928, "c": 5.491}, "sites": [["Zr", "6g", 0.2443, 0, 0.25], ["Ti", "4d", "1/3", "2/3", 0], ["Ga", "6g", 0.5999, 0, 0.25]], "relaxed_in": "r²SCAN", "starting_structure": "a measured one from the Crystallography Open Database"}, "values": {"replaces": "Ga", "heat_of_solution_from_its_element_eV": -2.31, "chemical_potential_of_the_replaced_atom_for_that_heat_from_its_element_eV": -1.44, "heat_of_solution_at_saturation_eV": 0.02, "change_of_volume_Å3_per_solute_atom": -3.1}, "ground_state": {"method": "r²SCAN", "program": "dft", "energy_above_hull_meV_per_atom": 0, "magnetic_order": "ferromagnetic", "kind_of_order_is_decided_in_this_method": false}, "notes_on_the_results": {"notes": ["Its heat of solution on Ga is −2.31 eV, counted from Si (space group Fd-3m), so dissolving it gives off heat. That is for the growth of the host that favours the solute most, with a chemical potential, counted from the element at 0 K, of −1.44 eV for Ga, in equilibrium with solid ZrTiGa from Alexandria and solid Zr₂Ga from the Materials Project. The heat would be 0.59 eV on Ti and 1.10 eV on Zr, in the growth that favours each. So those differences needn't be site preferences. The Si prefers the site of Ga to that of Ti by 3.00 eV where the host is grown poorest in Ga, and the site of Ga to that of Ti by 2.51 eV where it is poorest in Ti or Zr. At saturation the heat on Ga is 0.02 eV, with chemical potentials, counted from the elements at 0 K, of −1.94 eV for Si and −1.05 eV for Ga, in equilibrium with solid ZrGa from the Materials Project and solid ZrTiSi from OQMD. That heat depends on how stable solid ZrTiSi really is, for which only a predicted structure was used. With little or no cost even then, it may dissolve far beyond the dilute limit, or form a compound that isn't listed.", "With the Si on Ga, relaxing moves the nearest atoms: 5 Zr by 0.03 Å inwards on average; 4 Ti by 0.04 Å inwards; 2 Ga by 0.02 Å outwards. The Si ends 0.03 Å off the site, and as nearest neighbours has 5 Zr at 2.73 to 2.96 Å, 4 Ti at 2.76 Å and 2 Ga at 3.21 Å. By the cell's stress and the host's bulk modulus, each atom of Si would shrink the crystal by 3.1 Å³, or 17% of a mean atom's volume. The Si has next to no moment. It changes the crystal's net moment by −0.81 μB.", "On Ti the Si would change the volume by −4.4 Å³, and has 2 Ti at 2.70 Å and 6 Ga at 2.86 Å. On Zr it would change the volume by −9.6 Å³, and has 5 Ga at 2.74 to 3.25 Å and 4 Zr at 3.23 to 3.28 Å.", "No site between the atoms was calculated. Each cell was relaxed again after the Si had been pushed 0.3 Å off its place, so that no symmetry could hold it. That gained no more than 0.02 eV. A lower form may still have been missed. Zero-point motion and the entropy of vibrations are left out.", "The remaining notes are on the crystal's structure and ground state.", "The magnetic order is undecided, since the lowest states are too close to rank with confidence."]}, "run_times": {"this_property": ["Choice of a supercell: 2 s on 16 vCPUs (AMD EPYC).", "r²SCAN single point, 6 runs (spin-polarised): from 27 s (16 atoms, 588 k-points) to 5.6 min (48 atoms, 196 k-points) on 16 vCPUs (AMD EPYC), summing to 16 min.", "r²SCAN relaxation in a fixed cell, 9 runs (48 atoms, 3×3×3 k-mesh, spin-polarised): from 66 s (4 steps) to 3.2 min (6 steps) on 16 vCPUs (AMD EPYC), summing to 17 min.", "Together these used 8.6 vCPU-hours.", "Its runs, timed or not, include those on the perfect crystal, but not any shared ones behind its elements' energies and its competing phases."]}}